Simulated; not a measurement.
{"material": "amorphous Ge₂₃Ag₇Te₇₀", "family": "selector and phase-change alloys", "design": {"base": "Te", "second": "Ag", "second_percent": 7, "third": "Ge", "third_percent": 23, "fourth": null, "fourth_percent": 0}, "nominal_atomic_percent": {"Ag": 7.0, "Ge": 23.0, "Te": 70.0}, "method": "One cell of this glass, which learned potentials quenched from the melt and DFT then relaxed. One cell's values scatter about the glass's. The melts were cooled under a load, which was chosen to bring six trial glasses near their measured densities. So fast a quench leaves more disorder than a real glass has, and the composition may really crystallise or unmix. VASP then calculated the cells in r²SCAN+rVV10 at one k-point, without spin. A cell counts as relaxed if no force is over 0.15 eV/Å. A learned potential proposes how the ions follow a strain or a field, and directions in which it slides are pinned. That can leave one cell's modulus a fifth too high. The moduli are Voigt's averages, an upper bound. Neighbours are counted within 0.4 Å of the sum of their covalent radii but not across four-membered rings, and their means are over the atoms. The mean bond length averages each kind of bond's median. The formation energy is from the elements' crystals and molecules, whose runs had their own cutoff and k-meshes, with no correction. The electrons' responses are plain r²SCAN's. The spectrum is of independent electrons on a finer mesh, with the empty bands raised by HSE06's shift. Tauc's line is fitted where α is 100,000 to 400,000 per cm. The index is at 1550 nm, from that spectrum alone. The index leaves out the defects' absorption, below the Tauc gap or under 0.25 eV in r²SCAN. A nearly gapless cell's index can be a fifth from the others'.", "check_against_measurements": {"summary": "Against measurements on chalcogenide films and glasses, this method's mean error, and its root-mean-square error in a change, were: density 3% low and 4% (32 cases, and 1 with no value); Young's modulus 14% low and 20% (32 cases); index 7% high and 11% (18 cases); dielectric constant κ 4% high and 24% (8 cases, and 2 with no value); Tauc gap 22% low and 29% (27 cases). Over amorphous materials of all sorts, they were 1% high and 2% for 50 bond lengths, and 1% high and 13% for 53 coordination numbers. Between like materials the Tauc gap did no better than predicting no change. There were too few cases to judge dielectric constant κ. No formation energy or thermal conductivity was compared.", "properties": {"density": {"bar": "met", "least_change_taken_as_resolved": "10%"}, "Young's modulus": {"bar": "missed, with an error in a change of 20%, against a bar of 13% and 44% for predicting no change", "least_change_taken_as_resolved": "22%"}, "refractive index": {"bar": "missed, with an error in a change of 11%, against a bar of 3.5% and 22% for predicting no change", "least_change_taken_as_resolved": "13%"}, "mean bond length": {"bar": "missed, with an error in a change of 2.7% among films, against a bar of 2% and 22% for predicting no change", "least_change_taken_as_resolved": "4%"}, "mean coordination number": {"bar": "missed, with an error in a change of 13% (15% among films), against a bar of 10% and 69% for predicting no change", "least_change_taken_as_resolved": "17%"}}, "failed": {"Tauc gap, between like materials": "an error in a change of 29%, against a bar of 9% and 24% for predicting no change"}}, "atoms_in_the_cell": {"Ag": 6, "Ge": 23, "Te": 69}, "density_g_per_cm3": 5.88, "youngs_modulus_gpa": 25.691, "mean_coordination": 2.735, "mean_bond_length_angstrom": 2.74, "formation_energy_ev_per_atom": 0.06, "refractive_index": 4.664, "tauc_gap_ev": 0.441, "bulk_modulus_gpa": 20.712, "shear_modulus_gpa": 9.933, "hse06_gap_between_levels_at_gamma_ev": 0.371, "failures": ["It gave no response to a field. Its gap in r²SCAN is under 0.25 eV, which is too narrow for a finite field."], "structure_from_the_learned_potential": {"cubic_cell_side_angstrom": 14.479, "positions_angstrom": {"Ag": [[7.558, 13.063, 3.057], [8.588, 3.501, 4.712], [11.138, 7.053, 13.23], [8.365, 10.365, 13.32], [12.877, 3.032, 1.743], [2.404, 4.532, 1.246]], "Ge": [[0.608, 7.55, 11.18], [4.436, 0.257, 5.337], [5.675, 4.45, 9.976], [11.687, 11.285, 14.146], [2.873, 3.741, 6.826], [2.652, 6.04, 5.393], [1.181, 12.942, 5.535], [11.281, 10.177, 10.433], [1.719, 8.17, 0.724], [11.697, 3.415, 11.501], [11.723, 5.391, 4.599], [8.388, 12.382, 9.508], [2.852, 13.25, 13.841], [10.593, 8.04, 2.355], [8.88, 2.932, 8.88], [1.195, 9.533, 6.859], [6.885, 6.157, 2.319], [6.965, 4.376, 0.562], [5.057, 9.662, 1.474], [5.666, 0.87, 9.26], [5.601, 2.284, 2.818], [12.064, 12.362, 3.682], [8.26, 7.985, 3.364]], "Te": [[13.653, 8.811, 1.222], [5.993, 7.235, 7.1], [1.552, 1.572, 7.921], [12.91, 0.528, 13.523], [13.875, 14.383, 3.951], [10.624, 13.233, 12.811], [3.051, 2.32, 4.508], [12.787, 6.388, 9.432], [8.005, 0.533, 7.817], [2.629, 10.484, 1.852], [4.062, 13.803, 7.695], [10.656, 13.065, 6.013], [10.262, 5.297, 2.433], [3.639, 4.534, 11.547], [10.492, 4.196, 6.588], [3.703, 10.196, 6.646], [5.752, 13.32, 0.875], [4.643, 7.078, 1.291], [10.158, 13.685, 2.218], [13.802, 11.818, 1.128], [4.606, 9.359, 9.629], [14.247, 3.768, 10.906], [11.983, 8.842, 8.293], [0.299, 12.746, 12.819], [2.914, 11.543, 10.015], [13.82, 3.176, 8.169], [10.806, 1.49, 10.009], [1.148, 6.003, 3.161], [8.539, 7.348, 5.961], [11.961, 7.928, 4.859], [12.168, 1.712, 5.67], [0.767, 5.701, 13.328], [6.918, 0.133, 13.165], [0.63, 2.269, 0.168], [8.026, 2.097, 1.188], [0.123, 10.555, 4.751], [12.954, 5.913, 0.496], [11.827, 12.72, 10.062], [10.545, 1.896, 3.292], [8.68, 7.724, 14.372], [5.659, 10.847, 13.686], [6.124, 12.994, 10.913], [13.959, 3.971, 4.248], [4.063, 8.23, 4.694], [0.462, 10.344, 9.259], [6.112, 4.557, 4.217], [12.884, 12.271, 7.445], [9.712, 10.795, 1.253], [1.097, 14.335, 10.513], [3.227, 0.814, 11.96], [7.039, 11.494, 7.272], [6.983, 6.693, 9.704], [6.748, 10.263, 3.414], [4.657, 8.308, 12.281], [6.986, 0.705, 4.863], [7.787, 5.497, 12.865], [8.725, 9.873, 10.651], [10.48, 5.698, 10.869], [2.342, 6.061, 9.545], [5.392, 3.358, 7.608], [4.599, 3.207, 0.385], [12.574, 9.351, 12.56], [3.49, 12.839, 3.847], [0.696, 7.0, 6.921], [2.12, 9.382, 12.765], [2.075, 0.296, 1.473], [11.038, 2.793, 13.917], [7.315, 2.803, 11.141], [9.317, 10.478, 6.122]]}}, "structure_relaxed_by_dft": {"cubic_cell_side_angstrom": 14.645, "positions_angstrom": {"Ag": [[7.622, 13.257, 3.14], [8.806, 3.827, 4.571], [11.328, 7.111, 13.266], [8.466, 10.437, 13.528], [13.214, 2.406, 2.208], [2.283, 4.438, 1.208]], "Ge": [[0.602, 7.607, 11.372], [4.465, 0.294, 5.422], [5.685, 4.435, 10.116], [11.899, 11.394, 14.253], [2.751, 3.796, 7.265], [2.78, 6.056, 5.573], [1.248, 13.159, 5.462], [11.528, 10.323, 10.529], [1.796, 8.22, 0.646], [11.641, 3.415, 11.401], [12.005, 5.609, 4.564], [8.542, 12.503, 9.652], [2.977, 13.728, 14.139], [10.308, 8.098, 2.471], [8.781, 3.044, 8.767], [1.27, 9.688, 6.865], [6.857, 6.162, 2.374], [7.031, 4.434, 0.542], [5.11, 9.774, 1.485], [5.69, 0.841, 9.403], [5.735, 2.148, 2.645], [12.201, 12.548, 3.755], [8.071, 8.046, 3.552]], "Te": [[13.834, 8.697, 1.183], [6.01, 7.219, 7.227], [1.631, 1.087, 8.141], [12.832, 0.602, 13.62], [13.972, 14.592, 4.02], [10.726, 13.352, 12.949], [2.857, 2.307, 4.95], [13.072, 6.429, 9.528], [8.009, 0.511, 7.802], [2.659, 10.591, 1.821], [4.181, 13.849, 7.764], [10.908, 13.167, 6.1], [10.607, 5.423, 2.334], [3.608, 4.616, 11.681], [10.722, 4.37, 6.536], [3.78, 10.355, 6.689], [5.76, 13.469, 0.935], [4.679, 7.173, 1.334], [10.247, 13.839, 2.294], [14.017, 12.131, 1.023], [4.64, 9.386, 9.659], [14.219, 3.702, 10.905], [12.23, 8.91, 8.397], [0.493, 12.811, 13.177], [2.993, 11.591, 10.112], [14.157, 3.11, 8.17], [10.746, 1.551, 9.847], [1.362, 6.053, 3.221], [8.569, 7.444, 6.073], [11.946, 8.198, 4.728], [12.273, 1.931, 5.882], [0.816, 5.745, 13.387], [7.008, 0.113, 13.359], [0.51, 2.373, 0.249], [8.09, 2.146, 1.213], [0.147, 10.771, 4.771], [13.169, 5.973, 0.402], [12.154, 12.857, 10.105], [10.697, 1.894, 3.451], [8.884, 7.766, 14.481], [5.75, 10.916, 13.815], [6.26, 13.126, 11.087], [14.249, 4.154, 4.321], [4.101, 8.314, 4.804], [0.537, 10.485, 9.283], [6.17, 4.45, 4.208], [13.215, 12.374, 7.559], [9.915, 10.919, 1.243], [1.204, 0.252, 10.793], [3.407, 1.108, 12.25], [7.172, 11.571, 7.438], [6.897, 6.75, 9.876], [6.794, 10.409, 3.465], [4.708, 8.449, 12.415], [7.06, 0.708, 5.049], [8.098, 5.453, 13.043], [8.948, 10.039, 10.829], [10.663, 5.838, 10.843], [2.249, 6.083, 9.662], [5.372, 3.386, 7.749], [4.635, 3.285, 0.382], [12.826, 9.426, 12.664], [3.597, 13.094, 3.791], [0.706, 7.145, 6.919], [2.145, 9.49, 12.872], [2.191, 0.548, 1.586], [11.157, 2.846, 13.893], [7.448, 2.8, 11.16], [9.486, 10.668, 6.278]]}}, "run_times": ["melt and quench on the learned potential PET-MAD-S 1.6 (with VASP's single points, to correct its pressure), 6 runs (98 to 102 atoms): 3,540 to 3,826 s each on 4 vCPUs (Intel Xeon).", "r²SCAN+rVV10 relaxation in VASP, 6 runs (98 to 102 atoms): 677 to 3,573 s each on 16 vCPUs (AMD EPYC, Intel Xeon).", "r²SCAN response to a field in VASP, with no result, 3 runs: 66 to 141 s each on 16 vCPUs (AMD EPYC, Intel Xeon).", "r²SCAN+rVV10 elastic constants in VASP, 5 runs (98 to 102 atoms): 1,028 to 1,611 s each on 16 vCPUs (AMD EPYC, Intel Xeon).", "HSE06 levels in VASP, 4 runs (98 to 102 atoms): 235 to 371 s each on 16 vCPUs (AMD EPYC).", "r²SCAN optical spectrum in VASP, 4 runs (98 to 102 atoms): 463 to 945 s each on 16 vCPUs (AMD EPYC).", "r²SCAN response to a field in VASP (102 atoms): 4,227 s on 16 vCPUs (Intel Xeon).", "r²SCAN+rVV10 force constants in VASP (102 atoms): 825 s on 16 vCPUs (Intel Xeon)."]}